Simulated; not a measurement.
{"formula": "Hf6FeSi2", "space_group": "P-62m", "property": "magnetic ground state among collinear orders", "method": {"name": "r²SCAN", "program": "dft", "known_error": "On metals of V to Ni other than oxides and halides in our tests, it told rightly whether a magnet has a net moment or is an antiferromagnet in 82 of 96, made strong magnets' net moments 14% too large on average, and gave moments to 13 of 22 that have no magnetic order. Its competing phases and elements may have used any of our builds. Put on one zero, their energies agreed within 0.13 meV per atom in nine of ten, but about one magnetic run in fifty ended in another state."}, "notes": ["The moments are spins alone, and a site's is that within a sphere whose radius is about 0.4 of its atom's shortest bond.", "A label such as Hf1 counts that element's sites, in the structure's order.", "The values with spin–orbit coupling rest on a further run, with no atom moved and the spins started along c. All the others leave it out.", "Moments that are too large can reverse the polarisation's sign, as they do in iron.", "r²SCAN puts the magnetic metals Cr, Fe and Co too low in energy beside many of their compounds, so one that has been made can seem unstable, most of all where that element is among its competing phases.", "In our tests r²SCAN made most magnetic metals' net moments too large, a few by over half. A weak moment can be several times too large, and even a large one may not be real."], "caution": "Some of these results are doubtful; see the notes after them.", "values": {"magnetic_order": "ferromagnetic", "kind_of_order_is_decided_in_this_method": true, "net_moment_μB_per_formula_unit": 2.33, "magnetisation_T": 0.16, "site_moments_μB": {"Hf1": 0.08, "Fe": 1.81}, "spin_polarisation_at_fermi_level_percent": -22, "with_spin_orbit": {"sizes_of_spin_moments_μB": {"Fe": 1.77}, "net_spin_moment_μB_per_formula_unit": 2.18}, "without_it_on_the_same_k_points": {"sizes_of_spin_moments_μB": {"Fe": 1.79}, "net_spin_moment_μB_per_formula_unit": 2.21}, "list_of_orders": [{"order": "parallel spins", "energy_meV_per_magnetic_atom": 0}, {"order": "spins opposed in none of the Fe–Fe pairs at 3.56 Å and 1/3 at 7.38 Å", "energy_meV_per_magnetic_atom": 8.0}, {"order": "spins opposed in none of the Fe–Fe pairs at 3.56 Å and 2/3 at 7.38 Å", "energy_meV_per_magnetic_atom": 16.0}, {"order": "spins opposed in half of the Fe–Fe pairs at 3.56 Å and 2/3 at 7.38 Å", "energy_meV_per_magnetic_atom": 60}, {"order": "spins opposed in all of the Fe–Fe pairs at 3.56 Å and none at 7.38 Å", "energy_meV_per_magnetic_atom": 106}]}, "structure": {"cell": {"a": 7.384, "c": 3.555}, "sites": [["Hf", "3f", 0.4079, 0, 0], ["Hf", "3g", 0.7483, 0, 0.5], ["Fe", "1a", 0, 0, 0], ["Si", "2d", "1/3", "2/3", 0.5]], "relaxed_in": "r²SCAN", "starting_structure": "a calculated one from the Alexandria database"}, "ground_state": {"method": "r²SCAN", "program": "dft", "energy_above_hull_meV_per_atom": 109}, "notes_on_the_results": {"notes": ["By their coarse meshes of k-points, the list's energies can be several meV off.", "The polarisation is averaged over about 0.1 eV, and is negative since it favours the minority spin.", "This is the lowest state found from 12 collinear starts. The list's distances and energies, per Fe, are from rougher runs with fewer k-points, on the structure relaxed from parallel spins. With the two compared states relaxed and with the full k-points, the best other state (spins opposed in none of the pairs at 3.56 Å and 2/3 at 7.38 Å) lies 5.3 meV per Fe higher. The list leaves out further states, from +60 up.", "The best other state, which lay at +16.0 meV per Fe in the rougher runs, has relaxed into a structure that differs from the ground state's by a strain of up to 1.8% and shifts of up to 0.07 Å. A start with parallel spins that is relaxed from there reaches no clearly lower form."]}}